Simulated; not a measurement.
{"formula": "Tl2HfCl4F2", "space_group": "C2/m", "property": "spin–orbit splittings at the band edges", "method": {"name": "r²SCAN with spin–orbit coupling", "program": "dft", "known_error": "In our tests on 11 semiconductors with no atom heavier than tellurium, r²SCAN's split-off energies were typically 5% under the measured ones (in Carrier and Wei, arXiv:cond-mat/0403409), while its gaps are usually too narrow, and its spin splittings have had only one test against measurement (Sakano et al., arXiv:1205.3005)."}, "notes": ["The bands, and so the gap, were made self-consistent with spin–orbit coupling, with no atom moved.", "The crystal has an inversion, which with time reversal keeps every level twofold, so no band's spins are split.", "Coordinates of k are in the reciprocal axes of the conventional cell.", "The remaining notes are on the crystal's structure and ground state.", "In a crystal of molecules, the gap in r²SCAN+rVV10 was typically 35 to 45% narrower than by G₀W₀ in our tests."], "structure": {"cell": {"a": 11.079, "b": 7.069, "c": 5.515, "beta": 100.35}, "sites": [["Tl", "4i", 0.3297, 0, 0.6818], ["Hf", "2a", 0, 0, 0], ["Cl", "8j", 0.1022, 0.2495, 0.7973], ["F", "4i", 0.1401, 0, 0.2761]], "relaxed_in": "r²SCAN+rVV10", "starting_structure": "a calculated one from the Alexandria database"}, "values": {"r²SCAN_gap_without_the_coupling_eV": 4.24, "r²SCAN_gap_with_the_coupling_eV": 4.19, "valence_top_at": "zone-boundary point k = (1, 0, 0)", "conduction_bottom_at": "Γ", "valence_spin_splitting_meV": 0, "valence_spin_splitting_coefficient_α_eV_Å": 0, "conduction_spin_splitting_meV": 0, "conduction_spin_splitting_coefficient_α_eV_Å": 0}, "ground_state": {"method": "r²SCAN+rVV10", "program": "dft", "energy_above_hull_meV_per_atom": 45, "magnetic_order": "none"}, "notes_on_the_results": {"notes": ["Without the coupling, neither edge is a threefold level that lies clear of the other bands, so no split-off energy is given."]}, "run_times": {"this_property": ["r²SCAN single point, 2 runs (9 atoms): 7 s (50 k-points) and 32 s (192 k-points) on 4 vCPUs (Intel Xeon).", "r²SCAN single point with band energies, 2 runs (9 atoms, 50 k-points): 12 s (bands at 57 k-points) and 15 s (bands at 78 k-points) on 4 vCPUs (Intel Xeon).", "r²SCAN+SOC single point with band energies (9 atoms, 50 k-points, with a search for the band edges over many further k-points): 11 s on 16 vCPUs (Intel Xeon).", "Together these used 7.3 vCPU-minutes."]}}